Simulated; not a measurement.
{"formula": "Ba2NCl", "space_group": "R-3m", "property": "refractive index and optical absorption", "method": {"name": "r²SCAN+rVV10 by independent particles, moved to HSE06's gap, without excitons, local fields, phonons or spin–orbit coupling", "program": "dft", "known_error": "In our tests on 54 crystals with direct gaps over 1.2 eV, it missed the refractive index measured below the gap by 3% on average, while Abbe numbers were about a quarter too high, and absorption near the edge was often only half the measured."}, "notes": ["The onsets share the error of HSE06's gap. In our tests on 150 semiconductors to which it gave 1 to 4 eV, HSE06 missed the measured gap by 0.3 eV on average, and was up to about 1 eV too narrow in ionic ones.", "Coordinates of k are in the reciprocal axes of the conventional cell.", "The remaining notes are on the crystal's structure and ground state.", "The gap in r²SCAN+rVV10 is typically 20 to 30% too narrow, by our tests."], "caution": "Some of these results are doubtful; see the notes after them.", "structure": {"cell": {"a": 4.075, "c": 22.747}, "sites": [["Ba", "6c", 0, 0, 0.2686], ["N", "3a", 0, 0, 0], ["Cl", "3b", 0, 0, 0.5]], "relaxed_in": "r²SCAN+rVV10", "starting_structure": "a calculated one from the Materials Project"}, "values": {"refractive_index_at_long_wavelengths": 2.17, "electronic_permittivity": 4.69, "refractive_index_at_589_nm": 2.34, "refractive_index_at_589_nm_by_polarisation": {"across c": 2.35, "along c": 2.33}, "birefringence_at_long_wavelengths": 0.023, "birefringence_at_589_nm": 0.014, "abbe_number": null, "onset_of_direct_absorption_at_1_per_μm_eV": 2.32, "onset_above_band_gap_eV": 0.43, "onset_of_direct_absorption_at_10_per_μm_eV": 2.96, "direct_absorption_at_589_nm_per_μm": 0.23, "efficiency_of_an_ideal_solar_cell_0.5_μm_thick_by_direct_absorption_percent": 14.1}, "ground_state": {"method": "r²SCAN+rVV10", "program": "dft", "energy_above_hull_meV_per_atom": 0, "magnetic_order": "none"}, "notes_on_the_results": {"notes": ["Every transition is moved up by 0.73 eV, which makes the least direct gap 1.89 eV, as in HSE06. That is also its band gap.", "The transition across r²SCAN+rVV10's least direct gap, at the zone-boundary point k = (0, 0.5, 1), is weak: its Kane energy 2|p|²/m is 0.01 eV, as a mean over polarisations (0.01 across c and 0.02 along c). No transition at that point up to 3.0 eV higher has a mean Kane energy of 1 eV.", "Direct absorption that is under 1 per μm, but can still matter in a thick piece, begins at the least direct gap of 1.89 eV.", "Some polarisation reaches 1 per μm at 2.26 eV, and at 2.60 eV all of them do, a spread of 0.33 eV. By axis, it is first reached at 2.26 eV across c and 2.60 eV along c.", "Up to 9 eV, the mean ε₂, smoothed, has peaks of 2.5 at 3.6 eV, 5.5 at 5.1 eV and 4.7 at 7.3 eV.", "Light of 589 nm lies above the direct gap, so the index there is the real part of a complex one, which we haven't tested and which can change fast with the wavelength. The mean index rises by 0.1906 from 656 to 486 nm, for an Abbe number of 7.0, which doesn't count, since the crystal absorbs at or near those wavelengths.", "Sunlight (AM1.5G) offers 17.2 mA/cm² above the band gap of 1.89 eV, of which a film 500 nm thick on a mirror, with no reflection at its front, absorbs 9.7. With only the radiative loss of a perfect absorber with that gap, a film's efficiency would be 14.1%."]}, "run_times": {"this_property": ["HSE06 single point with band energies (4 atoms, 196 k-points, bands at 2 k-points): 12 s on 16 vCPUs (AMD EPYC).", "r²SCAN+rVV10 single point with independent-particle optics, 2 runs (4 atoms, 196 k-points): 7 s (1 k-point for the optics, 17 empty bands) and 2.1 min (31 empty bands) on 4 vCPUs (AMD EPYC).", "Together these used 12 vCPU-minutes."]}}